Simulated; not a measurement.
{"material": "Ti(0001) on BaO-ended BaZrO₃(001) (cubic perovskite structure)", "family": "metal films on oxides and halides", "design": {"metal": "Ti(0001)", "substrate": "BaZrO3(001):BaO"}, "interface": "Ti(0001) on BaO-ended BaZrO₃(001) (cubic perovskite structure)", "metal_structure": "hcp", "model": "A clean film on a clean face, at 0 K. It is strained to a common cell with at least six of its atoms to a layer, and never to a smaller one or a multiple of that, even where the two lattices match, so it usually meets the face at many different sites. The work of adhesion is the work to part them, or twice the metal's surface energy if that is less. The contact angle follows from it by the Young–Dupré equation.", "method": "r²SCAN+rVV10 with PAW at 450 eV, in the DFT code. The learned potential PET-MAD searched for the face's reconstruction and the film's placing, and DFT relaxed the lowest that it found, with the ceramic's lower half held and the film's outer layers rigid. There is no dipole correction. Each material's crystal and surface energy, and an insulator's band edges, were calculated once beforehand, and aren't among this design's timed runs.", "check_against_measurements": {"summary": "The work of adhesion was compared with published wetting, mostly read at second hand (Harding 1970, Ogino 1973, Li 1992, Gladkikh 2015, and others). Nearly all is of liquid drops, whose works were divided by 0.78, the median ratio of the liquids' measured tensions to the calculated surface energies. On 46 pairs, changes were 0.73 J/m² off, against 0.84 for predicting none, but changes of substrate alone were no better than predicting none, and Fe, Co and Ni on silica came out about 1 J/m² too low. So the least change is supported only for a change of metal. A single contact angle, fitted to all pairs, does better, at 0.60. Pairs that reacted in the laboratory were left out, though some are allowed here, such as Ti on MgO. The angle was not scored, and the height and the barrier are unchecked. Three pairs that were found later, on Y₂O₃ and BaTiO₃, were missed by 0.4 to 0.6 J/m², and leave those figures nearly as they are. Only 16 of the listed crystals were compared, so the rest are unchecked, as are films of Sb, Bi and compounds.", "properties": {"work of adhesion": {"bar": "missed, with an error in a change of 0.73 J/m² where at most 0.45 was allowed, and 73% of signs right where 80% were needed", "least_change_taken_as_resolved": "0.8 J/m²"}}, "failed": {"a work of adhesion's change between two substrates": "an error in a change of 0.68 J/m², against a bar of 0.45 and 0.60 for predicting no change"}}, "warnings": ["A barrier below about 1 eV may be no barrier at all, since r²SCAN's Fermi level stops near its own conduction edge, which lies up to 0.8 eV below HSE06's."], "work_of_adhesion_J_per_m2": 1.44, "work_to_part_J_per_m2": 1.44, "work_to_part_before_sides_relax_J_per_m2": 2.33, "work_to_part_by_PET_MAD_J_per_m2": 1.17, "given_back_as_sides_relax_J_per_m2": {"film": 0.67, "ceramic": 0.23}, "contact_angle_degrees": 114, "metal_surface_energy_J_per_m2": 2.4, "ceramic_surface_energy_mean_of_both_faces_J_per_m2": 1.36, "first_layer_above_highest_ceramic_atom_angstrom": 2.47, "first_layer_to_nearest_ceramic_atom": {"Ti–Ba": {"least_angstrom": 3.15, "mean_angstrom": 3.36, "film_atoms": 12, "film_atoms_near_the_least": 10, "near_means_within_angstrom": 0.35}, "Ti–O": {"least_angstrom": 1.98, "mean_angstrom": 3.0, "film_atoms": 12, "film_atoms_near_the_least": 5, "near_means_within_angstrom": 0.35}, "Ti–Zr": {"least_angstrom": 4.12, "mean_angstrom": 4.9, "film_atoms": 12, "film_atoms_near_the_least": 5, "near_means_within_angstrom": 0.35}}, "in_the_top_angstrom_of_a_cell_of_the_bare_face": "1 O and 1 Ba", "area_angstrom2": 87.9, "film_principal_strains": [0.0127, -0.0256], "angle_as_laid_between_film_shortest_in_plane_bond_and_face_shortest_repeat_degrees": 14.0, "k_mesh": [4, 2, 1], "electron_barrier_with_HSE06_edges_eV": 0.41, "ceramic_HSE06_gap_on_its_mesh_eV": 4.71, "barrier_range_over_the_middle_atoms_eV": 1.01, "barrier_definition": "The bulk's HSE06 conduction edge, lined up on the electrostatic potential at the slab's middle atoms, less the slab's r²SCAN+rVV10 Fermi level. The range is the span of those atoms' line-ups. That span is between single sites of a thin, relaxed slab, and isn't the mean's error. In 173 test designs the innermost atoms alone moved the mean by at most about 0.25 eV.", "bulk_HSE06_and_r2SCAN_edges_seconds_on_16_CPUs": 10, "structure_relaxed_by_PET_MAD": {"cell_angstrom": [[4.193, 4.193, 0.0], [-12.58, 8.387, 0.0], [0.0, 0.0, 26.902]], "elements": ["Ba", "Ba", "Ba", "Ba", "Ba", "O", "O", "O", "O", "O", "Zr", "Zr", "Zr", "Zr", "Zr", "O", "O", "O", "O", "O", "O", "O", "O", "O", "O", "Ba", "Ba", "Ba", "Ba", "Ba", "O", "O", "O", "O", "O", "Zr", "Zr", "Zr", "Zr", "Zr", "O", "O", "O", "O", "O", "O", "O", "O", "O", "O", "Ti", "Ti", "Ti", "Ti", "Ti", "Ti", "Ti", "Ti", "Ti", "Ti", "Ti", "Ti", "Ti", "Ti", "Ti", "Ti", "Ti", "Ti", "Ti", "Ti", "Ti", "Ti", "Ti", "Ti", "Ti", "Ti", "Ti", "Ti", "Ti", "Ti", "Ti", "Ti", "Ti", "Ti", "Ti", "Ti", "Ti", "Ti", "Ti", "Ti", "Ti", "Ti", "Ti", "Ti", "Ti", "Ti", "Ti", "Ti"], "positions_angstrom": [[-8.368, 8.517, 11.484], [-4.212, 4.135, 11.565], [-4.261, 8.346, 11.56], [-0.081, -0.079, 11.516], [0.138, 4.226, 11.48], [-6.587, 6.371, 11.787], [-1.839, 2.176, 11.766], [-1.988, 6.012, 11.786], [-6.221, 10.724, 11.764], [-10.627, 10.354, 11.771], [-6.332, 6.287, 9.631], [-2.058, 2.122, 9.594], [-2.096, 6.256, 9.629], [-6.272, 10.52, 9.592], [2.07, 2.074, 9.578], [-8.397, 6.301, 9.557], [0.02, 6.309, 9.658], [-4.212, 6.251, 9.726], [-8.389, 10.489, 9.641], [0.012, 2.096, 9.536], [-6.282, 8.401, 9.66], [-2.075, 4.188, 9.561], [-6.32, 4.173, 9.721], [-10.479, 8.396, 9.545], [2.105, 4.193, 9.639], [-8.387, 8.387, 7.491], [-4.193, 4.193, 7.491], [-4.193, 8.387, 7.491], [0.0, 0.0, 7.491], [-0.0, 4.193, 7.491], [-6.29, 6.29, 7.491], [-2.097, 2.097, 7.491], [-2.097, 6.29, 7.491], [-6.29, 10.483, 7.491], [2.097, 2.097, 7.491], [-6.29, 6.29, 5.516], [-2.096, 2.097, 5.516], [-2.096, 6.29, 5.516], [-6.29, 10.483, 5.516], [2.097, 2.097, 5.516], [-8.387, 6.29, 5.502], [-0.0, 6.29, 5.502], [-4.194, 6.29, 5.502], [-8.387, 10.483, 5.502], [-0.0, 2.097, 5.502], [-6.29, 8.386, 5.5], [-2.097, 4.193, 5.5], [-2.097, 8.386, 5.5], [-10.483, 8.386, 5.5], [2.096, 4.193, 5.5], [-8.183, 9.176, 14.631], [-5.254, 8.651, 14.711], [-10.365, 6.827, 13.695], [-6.924, 6.5, 13.721], [-4.357, 6.134, 14.765], [-1.856, 5.681, 13.716], [0.887, 4.41, 14.618], [-2.445, 8.171, 14.718], [-3.78, 3.173, 14.692], [-1.496, 2.243, 13.702], [-10.805, 10.216, 13.716], [-8.73, 12.159, 14.627], [-9.898, 8.903, 16.584], [-6.893, 8.23, 16.799], [-7.513, 10.96, 16.679], [-8.883, 6.34, 16.462], [-6.185, 5.537, 16.723], [-3.435, 4.72, 16.854], [-0.848, 3.96, 16.55], [-4.035, 7.656, 16.928], [-1.325, 6.702, 16.64], [-2.672, 1.824, 16.704], [-12.496, 9.788, 16.555], [-10.379, 11.62, 16.695], [-8.136, 9.457, 19.088], [-5.341, 8.758, 19.088], [-10.233, 7.361, 19.088], [-7.437, 6.662, 19.088], [-4.642, 5.963, 19.088], [-1.846, 5.264, 19.088], [0.949, 4.565, 19.088], [-2.545, 8.06, 19.088], [-3.943, 3.167, 19.088], [-1.147, 2.468, 19.088], [-10.932, 10.156, 19.088], [-8.835, 12.253, 19.088], [-9.767, 8.991, 21.402], [-6.971, 8.293, 21.402], [-7.67, 11.088, 21.402], [-9.068, 6.196, 21.402], [-6.272, 5.497, 21.402], [-3.477, 4.798, 21.402], [-0.682, 4.099, 21.402], [-4.176, 7.594, 21.402], [-1.38, 6.895, 21.402], [-2.778, 2.003, 21.402], [-12.562, 9.69, 21.402], [-10.466, 11.787, 21.402]]}, "structure_relaxed_by_DFT": {"cell_angstrom": [[4.193, 4.193, 0.0], [-12.58, 8.387, 0.0], [0.0, 0.0, 26.902]], "elements": ["Ba", "Ba", "Ba", "Ba", "Ba", "O", "O", "O", "O", "O", "Zr", "Zr", "Zr", "Zr", "Zr", "O", "O", "O", "O", "O", "O", "O", "O", "O", "O", "Ba", "Ba", "Ba", "Ba", "Ba", "O", "O", "O", "O", "O", "Zr", "Zr", "Zr", "Zr", "Zr", "O", "O", "O", "O", "O", "O", "O", "O", "O", "O", "Ti", "Ti", "Ti", "Ti", "Ti", "Ti", "Ti", "Ti", "Ti", "Ti", "Ti", "Ti", "Ti", "Ti", "Ti", "Ti", "Ti", "Ti", "Ti", "Ti", "Ti", "Ti", "Ti", "Ti", "Ti", "Ti", "Ti", "Ti", "Ti", "Ti", "Ti", "Ti", "Ti", "Ti", "Ti", "Ti", "Ti", "Ti", "Ti", "Ti", "Ti", "Ti", "Ti", "Ti", "Ti", "Ti", "Ti", "Ti"], "positions_angstrom": [[-8.373, 8.559, 11.496], [-4.226, 4.114, 11.57], [-4.27, 8.338, 11.591], [-0.065, -0.047, 11.456], [0.159, 4.222, 11.468], [-6.608, 6.369, 11.783], [-1.81, 2.203, 11.73], [-2.021, 5.991, 11.773], [-6.211, 10.776, 11.741], [-10.664, 10.343, 11.739], [-6.338, 6.287, 9.665], [-2.059, 2.131, 9.597], [-2.107, 6.255, 9.645], [-6.261, 10.522, 9.608], [2.074, 2.077, 9.578], [-8.398, 6.311, 9.517], [0.014, 6.317, 9.64], [-4.219, 6.236, 9.704], [-8.389, 10.5, 9.602], [0.01, 2.1, 9.487], [-6.277, 8.405, 9.651], [-2.074, 4.19, 9.514], [-6.345, 4.172, 9.703], [-10.48, 8.403, 9.498], [2.1, 4.199, 9.594], [-8.387, 8.387, 7.491], [-4.193, 4.193, 7.491], [-4.193, 8.387, 7.491], [0.0, 0.0, 7.491], [0.0, 4.193, 7.491], [-6.29, 6.29, 7.491], [-2.097, 2.097, 7.491], [-2.097, 6.29, 7.491], [-6.29, 10.483, 7.491], [2.097, 2.097, 7.491], [-6.29, 6.29, 5.516], [-2.096, 2.097, 5.516], [-2.096, 6.29, 5.516], [-6.29, 10.483, 5.516], [2.097, 2.097, 5.516], [-8.387, 6.29, 5.502], [-0.0, 6.29, 5.502], [-4.194, 6.29, 5.502], [-8.387, 10.483, 5.502], [-0.0, 2.097, 5.502], [-6.29, 8.386, 5.5], [-2.097, 4.193, 5.5], [-2.097, 8.386, 5.5], [-10.483, 8.386, 5.5], [2.096, 4.193, 5.5], [-8.129, 9.222, 14.602], [-5.251, 8.684, 14.674], [-10.394, 6.907, 13.703], [-6.988, 6.521, 13.754], [-4.476, 6.055, 14.698], [-1.885, 5.607, 13.712], [0.94, 4.47, 14.6], [-2.485, 8.092, 14.671], [-3.868, 3.131, 14.65], [-1.488, 2.266, 13.689], [-10.833, 10.212, 13.716], [-8.803, 12.122, 14.56], [-9.84, 8.846, 16.547], [-6.869, 8.12, 16.701], [-7.457, 10.934, 16.592], [-8.872, 6.264, 16.516], [-6.191, 5.447, 16.696], [-3.344, 4.716, 16.713], [-0.749, 3.918, 16.539], [-4.04, 7.578, 16.842], [-1.286, 6.662, 16.624], [-2.587, 1.815, 16.653], [-12.442, 9.709, 16.496], [-10.364, 11.541, 16.622], [-8.117, 9.428, 19.018], [-5.321, 8.729, 19.018], [-10.213, 7.331, 19.018], [-7.418, 6.632, 19.018], [-4.622, 5.933, 19.018], [-1.827, 5.234, 19.018], [0.969, 4.535, 19.018], [-2.526, 8.03, 19.018], [-3.923, 3.138, 19.018], [-1.128, 2.439, 19.018], [-10.912, 10.126, 19.018], [-8.816, 12.223, 19.018], [-9.747, 8.962, 21.331], [-6.952, 8.263, 21.331], [-7.651, 11.058, 21.331], [-9.048, 6.166, 21.331], [-6.253, 5.467, 21.331], [-3.458, 4.768, 21.331], [-0.662, 4.07, 21.331], [-4.156, 7.564, 21.331], [-1.361, 6.865, 21.331], [-2.759, 1.973, 21.331], [-12.543, 9.661, 21.331], [-10.446, 11.757, 21.331]]}, "run_times": ["search of a film's placings with PET-MAD (98 atoms): 83 s on 16 vCPUs (AMD EPYC).", "r²SCAN+rVV10 relaxation of a slab, 5 runs (48 to 98 atoms): 61 to 1,163 s each on 16 vCPUs (AMD EPYC, Intel Xeon).", "r²SCAN+rVV10 levels of a slab (98 atoms): 149 s on 16 vCPUs (AMD EPYC)."]}